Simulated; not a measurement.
{"material": "amorphous SiO₂/largely crystalline HfO₂ with an oxide layer of 50% B and 50% Sc", "family": "dipole layers between amorphous silica and largely crystalline hafnia", "design": {"dopant": "B", "codopant": "Sc", "share": 50}, "added_cations_1e14_per_cm2": {"B": 3.63, "Sc": 3.63}, "method": "Learned potentials made this structure. NEP89 quenched the two films, and PET-MAD relaxed them, and then, with every mass set to 25 u, melted the middle of the stack at 5000 K, held it at 3200 K for 4.5 ps, cooled it to 1400 K in 9 ps and then to 100 K, and relaxed it. r²SCAN at 500 eV (PAW, Γ point, dipole correction) then relaxed it for up to 12 steps, towards 0.12 eV/Å. Atoms tagged 0 stayed where the potentials put them, and those tagged 2 moved as one body. The undoped stacks' and crystalline oxides' values were calculated beforehand in the DFT code, with the same PAW files. A threshold shift is the vacuum step of a blank, which is the same stack with a layer of HfO₂, less this stack's.", "check_against_measurements": "This method missed its check: for six elements, differences between mean shifts were 0.32 V off, where 0.25 was allowed and predicting no change gives 0.44. That supports a large change's direction, and not its size. The other quantities are unchecked. No measured shift was compared for B. Measured with Sc alone, in other stacks: −0.05 V for a whole film of its oxide, with fixed charge taken out (Adachi et al., ECS Transactions 11(4), 157, 2007).", "limits": "There is no silicon channel, gate metal or fixed charge, and the layer was put at the interface by hand. The potentials have no explicit long-range electrostatics. PET-MAD's energies favour large dipoles more than r²SCAN's do, so it probably exaggerates differences between layers. The slab's free faces can set its gap. The melt's height is fixed by an assumed volume for each oxide, which the added thickness mostly repeats.", "note": "This is one small glass. Its step scatters from glass to glass by 0.6 to 1.2 V, depending on the layer, so only the mean of many is a prediction. A state's shares are as the DFT code divides it among the atoms, and another division would give other shares.", "zero_of_the_shifts": "The blank only adds HfO₂ to HfO₂, which should shift nothing, yet its vacuum step lies 0.26 ± 0.05 V from that of the stack with no layer, for an unknown cause. So the zero of these shifts is unsure by about that much, and those from the blank were mostly more negative than the measured ones. This layer's mean shift is negative from the blank and positive from the stack with no layer, so the calculation doesn't show which way it moves a threshold.", "threshold_shift_of_all_cells_V": {"mean": -0.208, "standard_error": 0.075, "cells": 126, "mean_from_the_stack_with_no_layer": 0.061}, "r2SCAN": {"vacuum_step_hafnia_less_silica_eV": -1.241, "slab_gap_eV": 4.484, "highest_filled_state_shares": {"O": 0.93, "Si": 0.0, "Hf": 0.03, "Sc": 0.01, "B": 0.02}, "lowest_empty_state_shares": {"O": 0.4, "Si": 0.0, "Hf": 0.56, "Sc": 0.04, "B": 0.0}, "threshold_shift_V": -0.581, "largest_force_left_eV_per_angstrom": 0.287, "dopants": {"B": {"effective_coordination_number": 2.95, "oxygen_bond_angstrom": 1.372, "share_of_its_oxygens_on_Si": 0.3, "share_of_its_oxygens_on_Hf": 0.5}, "Sc": {"effective_coordination_number": 4.69, "oxygen_bond_angstrom": 2.052, "share_of_its_oxygens_on_Si": 0.38, "share_of_its_oxygens_on_Hf": 0.71}}, "Si_O_Si_bridges": 42, "oxygens_on_one_Si": 12, "O_O_bonds": 0}, "structure_from_the_learned_potentials": {"cell_angstrom": [10.5, 10.5, 29.0], "elements": "O O Si O O O O O O Si Si Si Si O O Si O Si O O O Si Si O O Si O O Si O O O O Si O Si Si O O Si O O O O O O O O Si O O O Si O O O O Si Si Si Si O Si Si O O O O O Si O O Hf O O Hf O Hf Hf O O O Hf Hf O O Hf O Hf O Hf O O O Hf O Hf O O O O O Hf O O O O O O O O O O O O O O O O Hf O O Hf Hf O O O Hf O O Hf Hf O O O Hf O O Hf Hf O Hf Hf Hf O O Sc Sc B O B O O O O Sc O Sc B O O O B O", "tags": "11001001010010001110111011101010100111100110100101100101011000010011101021212121212121112222221211111221222211121111211111121122221122221221212211111111111111111111", "positions_angstrom": [[2.109, 1.336, 14.49], [4.476, 8.644, 10.075], [0.344, 5.976, 6.352], [9.718, 9.804, 5.541], [1.929, 9.754, 9.852], [4.152, 6.838, 8.039], [7.251, 0.693, 5.425], [8.294, 4.514, 11.166], [0.529, 8.757, 7.66], [8.945, 10.055, 13.646], [0.458, 9.596, 9.032], [3.5, 6.407, 6.612], [4.971, 4.715, 11.91], [6.832, 5.11, 6.902], [0.654, 3.058, 8.084], [5.507, 4.121, 6.771], [7.814, 2.17, 12.305], [8.323, 9.024, 10.738], [7.703, 5.827, 9.114], [6.113, 8.684, 8.045], [1.628, 1.94, 10.44], [5.08, 2.735, 9.634], [7.546, 5.904, 10.706], [4.323, 5.068, 6.156], [6.127, 5.174, 15.56], [3.909, 6.919, 13.416], [3.738, 5.65, 12.434], [5.189, 3.599, 8.279], [0.38, 2.077, 9.388], [5.562, 2.706, 5.899], [6.029, 5.76, 11.243], [8.28, 10.356, 7.629], [9.054, 8.641, 14.382], [6.818, 10.139, 8.312], [4.544, 0.043, 5.509], [3.61, 1.026, 15.057], [2.709, 0.699, 10.28], [3.4, 0.143, 11.628], [7.266, 9.939, 9.875], [5.759, 1.071, 6.062], [3.595, 9.379, 7.66], [5.741, 9.802, 12.198], [6.681, 2.509, 10.037], [9.48, 6.137, 7.282], [0.988, 9.579, 15.327], [8.721, 3.647, 7.633], [3.735, 7.748, 5.65], [9.772, 9.079, 9.98], [0.486, 8.895, 6.026], [9.448, 2.365, 10.122], [8.009, 7.443, 11.041], [1.92, 6.02, 6.83], [4.563, 8.34, 8.464], [10.311, 0.425, 13.516], [1.916, 9.595, 5.581], [4.033, 1.449, 9.536], [0.292, 7.362, 5.456], [4.353, 9.311, 11.581], [8.071, 2.888, 10.903], [8.717, 0.44, 6.157], [3.476, 9.358, 6.031], [0.119, 4.393, 5.874], [10.071, 3.192, 6.868], [0.733, 0.576, 14.838], [9.642, 1.796, 6.156], [0.574, 0.648, 8.656], [3.628, 8.262, 12.603], [1.466, 0.261, 17.916], [4.44, 3.672, 10.801], [8.234, 5.179, 7.77], [8.421, 9.818, 12.141], [5.866, 0.78, 7.658], [6.672, 5.856, 22.048], [3.312, 4.561, 15.056], [4.923, 6.969, 21.757], [5.066, 3.554, 15.071], [6.67, 4.483, 23.52], [4.996, 4.3, 19.53], [1.424, 3.192, 23.148], [4.744, 8.068, 17.909], [3.174, 4.483, 23.519], [6.704, 0.316, 19.923], [8.423, 8.442, 23.144], [3.084, 1.522, 18.128], [1.426, 9.697, 21.561], [3.429, 3.038, 19.374], [8.438, 4.319, 19.33], [10.225, 0.353, 19.89], [3.172, 5.856, 22.046], [3.172, 9.733, 23.52], [10.173, 0.609, 22.044], [10.173, 4.485, 23.521], [3.173, 2.042, 23.575], [6.673, 7.292, 23.573], [1.478, 9.41, 19.427], [1.424, 4.447, 21.564], [10.346, 6.769, 18.023], [10.205, 5.572, 19.861], [4.848, 5.508, 17.969], [3.81, 2.138, 16.283], [6.742, 7.358, 16.048], [8.421, 4.447, 21.565], [8.423, 3.192, 23.148], [10.077, 8.369, 19.226], [10.173, 2.044, 23.572], [3.172, 7.292, 23.571], [4.923, 1.72, 21.758], [10.173, 7.295, 23.572], [1.418, 2.775, 17.935], [5.324, 6.978, 14.177], [9.923, 7.38, 16.209], [8.421, 9.697, 21.56], [8.454, 0.383, 17.904], [6.912, 8.356, 19.141], [4.956, 0.525, 18.048], [3.148, 0.324, 19.876], [8.422, 6.971, 21.756], [3.155, 5.484, 19.994], [6.68, 5.593, 19.908], [8.572, 2.471, 15.468], [3.164, 8.332, 19.851], [8.781, 2.954, 17.441], [10.254, 1.606, 18.16], [6.672, 0.606, 22.047], [5.556, 3.915, 13.178], [6.631, 3.141, 19.113], [10.172, 9.735, 23.514], [1.424, 8.442, 23.144], [4.922, 9.694, 21.563], [1.424, 1.724, 21.757], [8.422, 9.649, 19.481], [1.419, 4.186, 19.423], [4.924, 4.445, 21.562], [6.674, 2.042, 23.574], [6.673, 9.733, 23.519], [4.923, 8.44, 23.146], [1.718, 8.06, 17.734], [8.422, 1.723, 21.756], [3.172, 0.606, 22.048], [6.466, 6.798, 17.923], [1.422, 6.972, 21.755], [4.93, 9.494, 19.39], [10.172, 5.857, 22.048], [4.924, 3.191, 23.146], [4.776, 1.566, 14.065], [8.428, 5.85, 17.988], [2.446, 8.586, 15.889], [3.216, 6.826, 18.497], [9.524, 7.48, 14.92], [9.342, 4.064, 14.665], [6.09, 6.494, 15.229], [9.607, 6.358, 14.118], [6.618, 2.458, 16.011], [7.902, 0.572, 14.426], [10.077, 3.07, 19.62], [6.418, 0.933, 12.993], [2.674, 6.801, 14.582], [6.736, 1.507, 17.968], [2.298, 5.387, 14.817], [1.473, 5.553, 17.96], [3.72, 10.018, 15.58], [0.998, 5.019, 14.761], [10.146, 5.155, 14.516], [10.295, 1.409, 15.928]]}, "structure_after_r2SCAN": {"cell_angstrom": [10.5, 10.5, 29.0], "elements": "O O Si O O O O O O Si Si Si Si O O Si O Si O O O Si Si O O Si O O Si O O O O Si O Si Si O O Si O O O O O O O O Si O O O Si O O O O Si Si Si Si O Si Si O O O O O Si O O Hf O O Hf O Hf Hf O O O Hf Hf O O Hf O Hf O Hf O O O Hf O Hf O O O O O Hf O O O O O O O O O O O O O O O O Hf O O Hf Hf O O O Hf O O Hf Hf O O O Hf O O Hf Hf O Hf Hf Hf O O Sc Sc B O B O O O O Sc O Sc B O O O B O", "tags": "11001001010010001110111011101010100111100110100101100101011000010011101021212121212121112222221211111221222211121111211111121122221122221221212211111111111111111111", "positions_angstrom": [[2.526, 1.24, 14.181], [4.456, 8.602, 10.065], [0.344, 5.976, 6.352], [9.718, 9.804, 5.541], [1.923, 9.746, 9.857], [4.152, 6.838, 8.039], [7.251, 0.693, 5.425], [8.291, 4.502, 11.196], [0.529, 8.757, 7.66], [9.322, 9.853, 13.505], [0.458, 9.596, 9.032], [3.5, 6.407, 6.612], [5.025, 4.682, 11.871], [6.832, 5.11, 6.902], [0.654, 3.058, 8.084], [5.507, 4.121, 6.771], [7.988, 2.114, 12.337], [8.331, 8.97, 10.697], [7.742, 5.82, 9.12], [6.113, 8.684, 8.045], [1.662, 1.917, 10.438], [5.101, 2.718, 9.64], [7.554, 5.879, 10.702], [4.323, 5.068, 6.156], [6.617, 5.203, 15.343], [4.11, 6.872, 13.4], [3.814, 5.598, 12.453], [5.189, 3.599, 8.279], [0.41, 2.077, 9.39], [5.562, 2.706, 5.899], [6.014, 5.751, 11.14], [8.28, 10.356, 7.629], [9.548, 8.401, 14.089], [6.818, 10.139, 8.312], [4.544, 0.043, 5.509], [4.018, 0.942, 14.786], [2.743, 0.67, 10.286], [3.439, 0.084, 11.624], [7.287, 9.932, 9.874], [5.759, 1.071, 6.062], [3.595, 9.379, 7.66], [5.813, 9.666, 12.133], [6.702, 2.498, 10.096], [9.48, 6.137, 7.282], [1.432, 9.373, 14.787], [8.721, 3.647, 7.633], [3.735, 7.748, 5.65], [9.778, 9.035, 9.958], [0.486, 8.895, 6.026], [9.481, 2.383, 10.118], [8.019, 7.411, 11.05], [1.92, 6.02, 6.83], [4.563, 8.34, 8.464], [10.624, 0.295, 13.182], [1.916, 9.595, 5.581], [4.072, 1.414, 9.543], [0.292, 7.362, 5.456], [4.385, 9.251, 11.573], [8.117, 2.879, 10.932], [8.717, 0.44, 6.157], [3.476, 9.358, 6.031], [0.119, 4.393, 5.874], [10.071, 3.192, 6.868], [1.169, 0.402, 14.435], [9.642, 1.796, 6.156], [0.574, 0.648, 8.656], [3.703, 8.201, 12.618], [2.126, -0.459, 17.45], [4.436, 3.642, 10.796], [8.234, 5.179, 7.77], [8.474, 9.753, 12.12], [5.866, 0.78, 7.658], [7.284, 5.245, 21.686], [3.768, 4.499, 15.111], [5.535, 6.359, 21.395], [5.505, 3.484, 14.991], [7.283, 3.872, 23.158], [5.604, 3.713, 19.176], [2.037, 2.582, 22.786], [5.313, 7.458, 17.508], [3.786, 3.873, 23.157], [7.303, -0.292, 19.567], [9.036, 7.832, 22.782], [3.705, 0.91, 17.779], [2.038, 9.087, 21.199], [4.045, 2.438, 19.015], [9.006, 3.774, 18.978], [10.865, -0.233, 19.505], [3.784, 5.245, 21.683], [3.785, 9.122, 23.158], [10.785, -0.001, 21.682], [10.785, 3.875, 23.159], [3.786, 1.432, 23.212], [7.286, 6.682, 23.211], [2.074, 8.803, 19.105], [2.037, 3.836, 21.202], [10.907, 6.222, 17.694], [10.771, 4.998, 19.501], [5.47, 4.844, 17.555], [4.306, 1.966, 16.067], [7.328, 7.328, 15.653], [9.034, 3.837, 21.203], [9.036, 2.581, 22.785], [10.648, 7.76, 18.968], [10.785, 1.434, 23.21], [3.784, 6.681, 23.208], [5.535, 1.11, 21.395], [10.785, 6.684, 23.21], [2.006, 2.098, 17.664], [5.617, 6.944, 13.972], [10.402, 7.171, 15.993], [9.034, 9.086, 21.198], [9.041, -0.185, 17.576], [7.505, 7.771, 18.688], [5.574, -0.051, 17.694], [3.725, -0.271, 19.515], [9.035, 6.361, 21.394], [3.767, 4.906, 19.61], [7.279, 5.009, 19.546], [9.014, 2.229, 15.186], [3.794, 7.733, 19.459], [9.27, 2.427, 17.207], [10.788, 1.062, 17.822], [7.285, -0.004, 21.685], [5.748, 3.947, 13.096], [7.226, 2.523, 18.877], [10.784, 9.125, 23.151], [2.036, 7.832, 22.782], [5.535, 9.083, 21.201], [2.037, 1.113, 21.395], [9.008, 9.032, 19.116], [2.02, 3.583, 19.066], [5.536, 3.834, 21.2], [7.286, 1.432, 23.211], [7.286, 9.123, 23.157], [5.536, 7.829, 22.784], [2.216, 7.436, 17.487], [9.035, 1.112, 21.394], [3.785, -0.004, 21.686], [7.045, 6.23, 17.352], [2.035, 6.362, 21.393], [5.56, 8.867, 19.006], [10.784, 5.247, 21.686], [5.536, 2.581, 22.784], [5.198, 1.493, 13.833], [8.994, 5.296, 17.572], [2.735, 8.59, 15.863], [3.799, 6.207, 18.067], [10.016, 7.257, 14.694], [9.819, 3.839, 14.452], [6.543, 6.516, 14.901], [10.106, 6.13, 13.904], [7.101, 2.358, 15.776], [8.324, 0.322, 14.387], [10.658, 2.503, 19.28], [6.793, 0.634, 12.923], [3.016, 6.698, 14.668], [7.341, 0.952, 17.675], [2.713, 5.265, 14.845], [2.009, 4.941, 17.613], [4.081, 9.965, 15.408], [1.447, 4.803, 14.718], [10.622, 4.935, 14.344], [10.774, 1.126, 15.618]]}, "run_times": ["melt and quench of 2 cells with the learned potential PET-MAD, 64 runs (164 atoms): 2,344 to 6,112 s each on 4 vCPUs (AMD EPYC, Intel Xeon).", "r²SCAN relaxation, 128 runs (164 atoms): 100 to 1,274 s each on 16 vCPUs (AMD EPYC, Intel Xeon).", "HSE06 single point, 4 runs (164 atoms): 484 to 896 s each on 16 vCPUs (AMD EPYC, Intel Xeon)."]}